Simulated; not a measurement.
{"formula": "SrRhIrSn2", "space_group": "P4/nmm", "property": "relaxed structure and formation energy", "method": {"name": "r²SCAN", "program": "dft", "known_error": "On alloys and other crystals with few anions or none in our tests, it missed measured formation enthalpies by 0.05 eV per atom and volumes by 1.5% on average. Its competing phases and elements may have used one too. Put on one zero, their energies agreed within 0.13 meV per atom in nine of ten, but about one magnetic run in fifty ended in another state."}, "notes": ["A learned potential took the relaxation's first steps, and DFT finished it. No distortion of lower symmetry was looked for, except any that an order of spins or orbitals brings, so the crystal may be unstable against one.", "The values with spin–orbit coupling rest on a further run, with no atom moved. All the others leave it out.", "The hull is built from a list of measured and predicted phases of these elements, in the same method. Most of those were relaxed by a learned potential and then loosely by DFT, which in a few left the potential's cell as it was.", "In our tests the cohesive energies of 22 transition metals missed by 0.4 eV per atom on average, and a compound carries its elements' errors in proportion.", "The states at the Fermi level are averaged over about 0.1 eV.", "A label such as Sn1 counts that element's sites, in the structure's order.", "The formation energy is relative to fcc Sr (ferromagnetic in r²SCAN, unlike the real metal; the moments lower that metal by about 8 meV per Sr atom), fcc Rh, fcc Ir and grey Sn.", "Our list of phases has no other structure of this formula, so none was compared.", "r²SCAN puts grey tin, the reference for Sn, about 0.1 eV per atom too far below white tin, the metal (against the real difference in Mehl et al., arXiv:2010.07168). So a metal's formation energy can be about 0.1 eV too high for each Sn atom, as our fit to measured intermetallics also finds, with a wide scatter. That changes its energy above the hull only where elemental Sn is a competing phase."], "structure": {"origin_choice": 2, "cell": {"a": 4.554, "c": 10.733}, "sites": [["Sr", "2c", 0.25, 0.25, 0.2459], ["Rh", "2a", 0.75, 0.25, 0], ["Ir", "2c", 0.25, 0.25, 0.631], ["Sn", "2b", 0.75, 0.25, 0.5], ["Sn", "2c", 0.25, 0.25, 0.8762]], "relaxed_in": "r²SCAN", "before_relaxation": {"source": "a calculated one from the Open Quantum Materials Database", "space_group": "P4/nmm", "origin_choice": 2, "cell": {"a": 4.571, "c": 10.864}, "sites": [["Sr", "2c", 0.25, 0.25, 0.2444], ["Rh", "2a", 0.75, 0.25, 0], ["Ir", "2c", 0.25, 0.25, 0.6316], ["Sn", "2b", 0.75, 0.25, 0.5], ["Sn", "2c", 0.25, 0.25, 0.8753]]}}, "values": {"formation_energy_eV_per_atom": -0.618, "energy_above_hull_meV_per_atom": 0, "cohesive_energy_eV_per_atom": 4.79, "band_gap_eV": 0.0, "states_at_fermi_level_per_eV_per_atom": 0.47, "unenhanced_sommerfeld_coefficient_mJ_per_K2_per_mol_of_atoms": 1.11, "density_g_per_cm3": 9.25, "volume_Å3_per_atom": 22.25, "magnetic_order": "none", "formation_energy_with_spin_orbit_eV_per_atom": -0.609, "band_gap_with_spin_orbit_eV": 0.0, "states_at_fermi_level_with_spin_orbit_per_eV_per_atom": 0.46, "dimensions_of_bonding": 3, "is_polar": false, "nearest_neighbours_Å": {"Ir–Sn": 2.63, "Rh–Sn": 2.64, "Sr–Sn": 3.48}, "neighbours": {"Sr": "8 Sn (4 at 3.48 and 4 at 3.55 Å), 4 Ir at 3.48 Å and 4 Rh at 3.49 Å [1 more Sn at 3.97 Å]", "Rh": "4 Sn at 2.64 Å, 4 Rh at 3.22 Å and 4 Sr at 3.49 Å", "Ir": "5 Sn (1 at 2.63 and 4 at 2.68 Å) and 4 Sr at 3.48 Å", "Sn1": "4 Ir at 2.68 Å, 4 Sn at 3.22 Å and 4 Sr at 3.55 Å [distorted cuboctahedron]", "Sn2": "1 Ir at 2.63 Å, 4 Rh at 2.64 Å and 4 Sr at 3.48 Å [1 more Sr at 3.97 Å]"}, "lowest_mixture_of_other_formulas": [{"formula": "Sr2RhIr3Sn4", "space_group": "P-4m2", "share_of_atoms": 0.667, "formation_energy_eV_per_atom": -0.573, "structure_is_from": "Alexandria"}, {"formula": "SrRh2Sn2", "space_group": "P4/nmm", "share_of_atoms": 0.333, "formation_energy_eV_per_atom": -0.679, "structure_is_from": "OQMD"}], "energy_above_that_mixture_meV_per_atom": -10}, "notes_on_the_results": {"notes": ["The relaxed crystal is itself among the listed phases, one from OQMD.", "No lower state came from starting with parallel or opposed spins."]}, "run_times": {"relaxation_and_ground_state": ["The learned potential PET-MAD, first guess at the structure, which DFT may not use (10 atoms): 18 s on 4 vCPUs (AMD EPYC).", "r²SCAN single point, 9 runs: from 14 s (10 atoms, 144 k-points, light settings) to 50 s (20 atoms, 72 k-points, spin-polarised, light settings) on 4 vCPUs (AMD EPYC), summing to 4.0 min.", "r²SCAN single point, 2 runs (20 atoms, 72 k-points, spin-polarised, light settings): 20 to 28 s each on 16 vCPUs (AMD EPYC).", "r²SCAN relaxation (10 atoms, 192 k-points, 5 steps): 11 s on 16 vCPUs (AMD EPYC).", "r²SCAN single point with band energies (10 atoms, 196 k-points, bands at 121 k-points): 14 s on 16 vCPUs (AMD EPYC).", "r²SCAN single point with density of states (10 atoms, 147 k-points, 1,176-point k-mesh for the density of states): 12 s on 16 vCPUs (AMD EPYC).", "r²SCAN+SOC single point with density of states (10 atoms, 147 k-points, 1,176-point k-mesh for the density of states): 41 s on 16 vCPUs (AMD EPYC).", "Together these used 51 vCPU-minutes."]}}